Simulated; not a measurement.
{"material": "VCoSi on Si(001)", "family": "metallic compounds on silicon and germanium", "design": {"semiconductor": "Si", "face": "(001)", "contact": "VCoSi"}, "name": "VCoSi on Si(001)", "semiconductor": "Si", "semiconductor_face": "(001)", "contact": "VCoSi", "contact_structure": "relaxed from COD 8102916", "contact_space_group": "Pnma", "spin": "none, so any magnetic order is left out", "terminating_element": null, "segregated_element": null, "method": "Periodic cells of alternating semiconductor and contact, each with two interfaces and its own orientation of the contact, which takes the strain. The learned potential PET-MAD chose each cell's endings and arrangement. Our DFT code then relaxed all but the semiconductor's middle in r²SCAN (PAW, 480 eV). A barrier joins r²SCAN's Fermi level to the bulk's HSE06 band edges through the electrostatic potential in that middle, with spin–orbit coupling in the valence edge. It and the interface energy are means of the cell's two interfaces. The interface energy is against the bulk semiconductor and the strained contact, whose strain energy is the learned potential's, at the chemical potentials given, which are in the middle of any range that is left free, and against the pure element for any added atoms. That with no reservoir has each cell at the potentials that favour it least, of those that the two crystals allow. A relaxation has settled once its forces are under 0.12 eV/Å and the next step promises under 0.03 eV, or once they are under 0.35 eV/Å and two steps have gained under 0.03 eV.", "check_against_measurements": {"summary": "This method failed its comparison with measurements on such contacts. Against published barriers of 12 compound contacts on Si and Ge, half of them sputtered nitrides and most with one reading, it was 0.30 eV off (root mean square). The difference between two contacts was 0.36 eV off, which is worse than the 0.26 eV of predicting none, and had the right sign in only 7 of 18 pairs that differ by 0.2 eV or more. Three of the nitrides, including the worst miss, had an amorphous layer at the interface, which the calculation lacks, but it fails without them too. SiGe and interface energies are unchecked. So these values are this method's, and aren't known to be a real contact's.", "properties": {}}, "notes": ["every interface is clean and at 0 K; the search lets the outer 3 to 4 Å of each crystal mix, which for a reactive metal can take up most or all of the contact, as that may be only 11 Å thick", "the search is short and can miss the lowest arrangement, and the barriers have no image lowering or band bending", "the k-mesh is shifted to leave out the zone's centre, so states at a band's very edge aren't sampled; a negative barrier means that the Fermi level lies in the band, and its size is rough", "VASP supplied the band edges' small steps from the k-mesh to the true extrema, and the spin–orbit shift"], "electron_barrier_eV": 0.5, "hole_barrier_eV": 0.62, "hse06_band_gap_eV": 1.12, "interface_energy_J_per_m2": 1.6, "interface_energy_with_no_reservoir_J_per_m2": 2.22, "values_are": "means over the cells", "cells_without_a_result": 0, "barrier_standard_error_eV": 0.1, "barrier_standard_error_is": "from the 0.14 eV by which such a contact's cells usually scatter", "chemical_potentials_against_the_elements_eV": {"Si": 0.0, "V": -0.83, "Co": -0.83}, "cells": [{"contact_face": "(011)", "contact_strains_percent": [0.9, -2.6], "area_angstrom2": 88.8, "formula": "Co41Si142V32", "electron_barrier_eV": 0.48, "hole_barrier_eV": 0.63, "interface_energy_J_per_m2": 1.61, "k_mesh": [4, 2, 1], "largest_force_eV_per_angstrom": 0.087, "relaxation_settled": true, "thickest_mixed_layer_angstrom": 1.4, "contact_atoms": 113, "contact_atoms_over_3.6_angstrom_from_the_semiconductors": 71, "structure_from_the_learned_potential": {"lattice_angstrom": [[7.693, 0.0, 0.0], [0.0, 11.539, 0.0], [-2.181, -0.438, 37.493]], "species": ["Co", "Co", "Co", "Co", "V", "V", "V", "V", "V", "V", "V", "V", "Co", "Co", "Co", "Co", "Si", "Si", "Si", "Si", "Si", "Si", "Si", "Si", "Co", "Co", "Co", "Si", "Co", "Si", "Si", "Si", "Si", "Si", "Co", "Si", "Si", "Si", "Si", "Si", "Si", "Si", "Si", "Si", "Si", "Si", "Si", "Si", "Si", "Si", "Si", "Si", "Si", "Si", "Si", "Si", "Si", "Si", "Si", "Si", "Si", "Si", "Si", "Si", "Si", "Si", "Si", "Si", "Si", "Si", "Si", "Si", "Si", "Si", "Si", "Si", "Si", "Si", "Si", "Si", "Si", "Si", "Si", "Si", "Si", "Si", "Si", "Si", "Si", "Si", "Si", "Si", "Si", "Si", "Si", "Si", "Si", "Si", "Si", "Si", "Si", "Si", "Si", "Si", "Si", "Si", "Si", "Si", "Si", "Si", "Si", "Si", "Si", "Si", "Si", "Si", "Si", "Si", "Si", "Si", "Si", "Si", "Si", "Si", "Si", "Si", "Si", "Si", "Si", "Si", "Si", "Co", "Co", "Co", "Co", "Si", "Si", "Si", "Si", "Si", "Si", "Co", "Si", "Si", "Co", "Co", "Co", "V", "V", "V", "V", "V", "V", "V", "V", "Co", "Co", "Co", "Co", "Si", "Si", "Si", "Si", "Si", "Si", "Si", "Si", "Co", "Co", "Co", "Co", "V", "V", "V", "V", "V", "V", "V", "V", "Co", "Co", "Co", "Co", "Si", "Si", "Si", "Si", "Si", "Si", "Si", "Si", "Co", "Co", "Co", "Co", "V", "V", "V", "V", "V", "V", "V", "V", "Co", "Co", "Co", "Co", "Si", "Si", "Si", "Si", "Si", "Si", "Si", "Si"], "cartesian_positions_angstrom": [[6.691, 7.815, -15.683], [6.666, 2.078, -15.651], [2.83, 0.837, -15.656], [2.852, 6.614, -15.66], [5.241, 11.447, -15.026], [5.21, 5.626, -14.931], [1.377, 8.809, -14.932], [1.349, 3.029, -14.921], [0.614, 5.918, -14.617], [4.429, 8.485, -14.517], [4.355, 2.772, -14.454], [0.464, 0.13, -14.416], [6.853, 9.422, -13.707], [2.958, 10.69, -13.68], [6.769, 3.785, -13.667], [2.974, 4.946, -13.635], [6.518, 7.135, -13.539], [2.456, 1.284, -13.508], [6.336, 1.616, -13.482], [2.485, 7.166, -13.475], [4.999, 10.335, -12.916], [1.042, 4.449, -12.722], [1.188, 9.93, -12.633], [5.003, 4.619, -12.562], [0.616, 2.173, -12.431], [4.42, 6.756, -12.425], [4.44, 0.926, -12.413], [3.044, 3.093, -12.138], [0.532, 7.834, -12.017], [7.294, 0.083, -11.821], [5.83, 8.376, -11.736], [3.153, 10.996, -11.391], [6.996, 3.883, -11.307], [2.765, 7.652, -11.143], [5.596, 10.389, -10.792], [0.214, 6.013, -10.517], [0.045, 9.526, -10.441], [4.131, 5.687, -10.419], [3.862, 1.764, -10.328], [0.042, 1.916, -10.194], [3.602, 9.392, -9.816], [2.073, 5.74, -9.071], [5.98, 5.812, -8.97], [5.77, 1.919, -8.893], [1.981, 1.892, -8.878], [5.703, 9.604, -8.683], [1.636, 9.645, -8.654], [2.01, 3.863, -7.568], [5.857, 3.883, -7.558], [1.896, 7.608, -7.512], [5.797, 7.627, -7.47], [5.709, 0.048, -7.438], [1.838, 0.054, -7.411], [3.792, 0.002, -6.096], [3.914, 3.862, -6.167], [3.834, 7.683, -6.142], [-0.067, 0.021, -6.078], [0.07, 3.851, -6.168], [0.014, 7.661, -6.106], [3.846, 1.923, -4.76], [3.846, 5.77, -4.76], [3.846, 9.616, -4.76], [0.0, 1.923, -4.76], [0.0, 5.77, -4.76], [0.0, 9.616, -4.76], [5.77, 9.616, -3.4], [5.77, 1.923, -3.4], [5.77, 5.77, -3.4], [1.923, 9.616, -3.4], [1.923, 1.923, -3.4], [1.923, 5.77, -3.4], [5.77, 11.539, -2.04], [5.77, 3.846, -2.04], [5.77, 7.693, -2.04], [1.923, 11.539, -2.04], [1.923, 3.846, -2.04], [1.923, 7.693, -2.04], [0.0, 7.693, -0.68], [0.0, 0.0, -0.68], [0.0, 3.846, -0.68], [3.846, 7.693, -0.68], [3.846, 0.0, -0.68], [3.846, 3.846, -0.68], [0.0, 9.616, 0.68], [0.0, 1.923, 0.68], [0.0, 5.77, 0.68], [3.846, 9.616, 0.68], [3.846, 1.923, 0.68], [3.846, 5.77, 0.68], [1.923, 5.77, 2.04], [1.923, 9.616, 2.04], [1.923, 1.923, 2.04], [5.77, 5.77, 2.04], [5.77, 9.616, 2.04], [5.77, 1.923, 2.04], [1.923, 7.693, 3.4], [1.923, 11.539, 3.4], [1.923, 3.846, 3.4], [5.77, 7.693, 3.4], [5.77, 11.539, 3.4], [5.77, 3.846, 3.4], [3.846, 3.846, 4.76], [3.846, 7.693, 4.76], [3.846, 0.0, 4.76], [0.0, 3.846, 4.76], [0.0, 7.693, 4.76], [0.0, 0.0, 4.76], [3.816, 5.771, 6.077], [3.868, 9.62, 6.122], [3.831, 1.908, 6.138], [7.643, 5.789, 6.15], [7.713, 9.606, 6.099], [7.726, 1.922, 6.158], [1.932, 5.781, 7.456], [5.811, 9.632, 7.471], [5.767, 1.897, 7.479], [1.928, 9.579, 7.462], [5.66, 5.811, 7.503], [1.953, 1.883, 7.598], [5.706, 3.824, 8.814], [1.979, 3.895, 8.861], [1.93, 7.684, 8.852], [5.862, 11.528, 8.872], [5.58, 7.766, 8.897], [1.964, 11.419, 8.895], [7.561, 7.098, 9.877], [7.645, 4.631, 9.91], [3.925, 4.795, 10.194], [3.995, 11.114, 10.253], [7.283, 11.566, 10.762], [3.152, 7.94, 10.878], [5.271, 8.936, 11.007], [5.74, 3.599, 11.079], [1.716, 10.744, 11.028], [1.893, 4.067, 11.14], [5.258, 6.649, 11.261], [1.547, 1.53, 11.35], [5.125, 1.518, 11.385], [1.232, 6.24, 11.561], [7.532, 9.547, 11.946], [7.613, 3.832, 12.268], [7.153, 7.406, 12.206], [3.798, 3.769, 12.298], [3.576, 9.851, 12.227], [3.312, 6.057, 12.251], [7.154, 1.639, 12.345], [3.391, 0.528, 12.339], [5.744, 10.981, 13.093], [1.837, 8.346, 13.085], [5.738, 5.217, 13.311], [1.894, 2.621, 13.431], [1.1, 11.275, 13.464], [4.886, 8.087, 13.472], [4.95, 2.3, 13.782], [1.032, 5.447, 13.793], [7.303, 9.119, 14.188], [3.434, 4.518, 14.386], [7.277, 3.27, 14.42], [3.46, 10.26, 14.361], [3.095, 6.71, 14.458], [3.096, 0.875, 14.567], [6.928, 6.965, 14.486], [6.981, 1.064, 14.509], [1.521, 9.6, 15.29], [1.521, 3.8, 15.475], [5.426, 9.734, 15.286], [5.371, 4.024, 15.414], [5.014, 6.228, 15.519], [5.049, 0.376, 15.529], [1.177, 7.418, 15.506], [1.172, 1.59, 15.578], [3.559, 8.39, 16.249], [3.575, 2.583, 16.298], [7.409, 10.96, 16.291], [7.391, 5.246, 16.273], [6.581, 8.088, 16.728], [6.554, 2.298, 16.722], [2.723, 5.518, 16.717], [2.711, 11.258, 16.76], [5.128, 10.249, 17.47], [5.111, 4.525, 17.525], [1.275, 9.082, 17.465], [1.264, 3.284, 17.566], [4.738, 6.713, 17.685], [4.739, 0.898, 17.689], [0.9, 6.893, 17.675], [0.871, 1.096, 17.732], [3.222, 9.566, 18.472], [3.219, 3.816, 18.488], [7.072, 9.773, 18.486], [7.05, 3.993, 18.48], [6.688, 6.186, 18.656], [6.664, 0.41, 18.7], [2.831, 7.391, 18.666], [2.834, 1.621, 18.677], [5.238, 8.383, 19.431], [5.23, 2.598, 19.45], [1.408, 10.957, 19.465], [1.377, 5.194, 19.448], [0.555, 8.09, 19.875], [0.5, 2.309, 19.919], [4.399, 5.494, 19.895], [4.359, 11.258, 19.894], [6.781, 10.258, 20.648], [6.783, 4.51, 20.635], [2.934, 9.057, 20.633], [2.918, 3.321, 20.643], [6.433, 6.715, 20.791], [6.379, 0.892, 20.863], [2.57, 6.871, 20.815], [2.541, 1.156, 20.824], [4.872, 9.563, 21.629], [4.859, 3.808, 21.636], [1.026, 9.747, 21.638], [1.005, 3.993, 21.667]]}, "structure_relaxed_in_r2scan": {"lattice_angstrom": [[7.693, 0.0, 0.0], [0.0, 11.539, 0.0], [-2.187, -0.433, 37.519]], "species": ["Co", "Co", "Co", "Co", "V", "V", "V", "V", "V", "V", "V", "V", "Co", "Co", "Co", "Co", "Si", "Si", "Si", "Si", "Si", "Si", "Si", "Si", "Co", "Co", "Co", "Si", "Co", "Si", "Si", "Si", "Si", "Si", "Co", "Si", "Si", "Si", "Si", "Si", "Si", "Si", "Si", "Si", "Si", "Si", "Si", "Si", "Si", "Si", "Si", "Si", "Si", "Si", "Si", "Si", "Si", "Si", "Si", "Si", "Si", "Si", "Si", "Si", "Si", "Si", "Si", "Si", "Si", "Si", "Si", "Si", "Si", "Si", "Si", "Si", "Si", "Si", "Si", "Si", "Si", "Si", "Si", "Si", "Si", "Si", "Si", "Si", "Si", "Si", "Si", "Si", "Si", "Si", "Si", "Si", "Si", "Si", "Si", "Si", "Si", "Si", "Si", "Si", "Si", "Si", "Si", "Si", "Si", "Si", "Si", "Si", "Si", "Si", "Si", "Si", "Si", "Si", "Si", "Si", "Si", "Si", "Si", "Si", "Si", "Si", "Si", "Si", "Si", "Si", "Si", "Co", "Co", "Co", "Co", "Si", "Si", "Si", "Si", "Si", "Si", "Co", "Si", "Si", "Co", "Co", "Co", "V", "V", "V", "V", "V", "V", "V", "V", "Co", "Co", "Co", "Co", "Si", "Si", "Si", "Si", "Si", "Si", "Si", "Si", "Co", "Co", "Co", "Co", "V", "V", "V", "V", "V", "V", "V", "V", "Co", "Co", "Co", "Co", "Si", "Si", "Si", "Si", "Si", "Si", "Si", "Si", "Co", "Co", "Co", "Co", "V", "V", "V", "V", "V", "V", "V", "V", "Co", "Co", "Co", "Co", "Si", "Si", "Si", "Si", "Si", "Si", "Si", "Si"], "cartesian_positions_angstrom": [[6.7, 7.804, -15.676], [6.662, 2.078, -15.656], [2.832, 0.83, -15.669], [2.846, 6.619, -15.666], [5.246, 11.436, -15.008], [5.21, 5.622, -14.93], [1.383, 8.806, -14.928], [1.352, 3.03, -14.928], [0.614, 5.916, -14.647], [4.42, 8.472, -14.524], [4.328, 2.754, -14.489], [0.445, 0.149, -14.445], [6.835, 9.402, -13.697], [2.972, 10.693, -13.703], [6.766, 3.793, -13.679], [2.967, 4.959, -13.634], [6.528, 7.091, -13.531], [2.425, 1.274, -13.525], [6.316, 1.63, -13.491], [2.46, 7.182, -13.473], [4.999, 10.335, -12.908], [1.041, 4.421, -12.785], [1.189, 9.933, -12.66], [4.999, 4.637, -12.588], [0.61, 2.172, -12.43], [4.422, 6.784, -12.45], [4.418, 0.96, -12.431], [3.014, 3.073, -12.19], [0.538, 7.824, -12.005], [7.258, 0.07, -11.885], [5.87, 8.35, -11.741], [3.191, 10.989, -11.408], [7.015, 3.882, -11.325], [2.776, 7.652, -11.155], [5.63, 10.31, -10.765], [0.192, 6.03, -10.494], [0.078, 9.538, -10.46], [4.16, 5.694, -10.43], [3.838, 1.779, -10.342], [0.028, 1.892, -10.211], [3.61, 9.393, -9.818], [2.067, 5.719, -9.06], [5.984, 5.842, -8.952], [5.758, 1.918, -8.916], [1.965, 1.883, -8.88], [5.695, 9.627, -8.661], [1.635, 9.633, -8.649], [2.011, 3.849, -7.561], [5.859, 3.884, -7.574], [1.896, 7.593, -7.511], [5.795, 7.646, -7.457], [5.704, 0.071, -7.433], [1.836, 0.047, -7.416], [3.787, 0.002, -6.092], [3.918, 3.863, -6.168], [3.83, 7.685, -6.136], [-0.066, 0.024, -6.078], [0.063, 3.848, -6.166], [0.014, 7.66, -6.1], [3.846, 1.923, -4.76], [3.846, 5.77, -4.76], [3.846, 9.616, -4.76], [0.0, 1.923, -4.76], [0.0, 5.77, -4.76], [0.0, 9.616, -4.76], [5.77, 9.616, -3.4], [5.77, 1.923, -3.4], [5.77, 5.77, -3.4], [1.923, 9.616, -3.4], [1.923, 1.923, -3.4], [1.923, 5.77, -3.4], [5.77, 11.539, -2.04], [5.77, 3.846, -2.04], [5.77, 7.693, -2.04], [1.923, 11.539, -2.04], [1.923, 3.846, -2.04], [1.923, 7.693, -2.04], [0.0, 7.693, -0.68], [0.0, 0.0, -0.68], [0.0, 3.846, -0.68], [3.846, 7.693, -0.68], [3.846, 0.0, -0.68], [3.846, 3.846, -0.68], [0.0, 9.616, 0.68], [0.0, 1.923, 0.68], [0.0, 5.77, 0.68], [3.846, 9.616, 0.68], [3.846, 1.923, 0.68], [3.846, 5.77, 0.68], [1.923, 5.77, 2.04], [1.923, 9.616, 2.04], [1.923, 1.923, 2.04], [5.77, 5.77, 2.04], [5.77, 9.616, 2.04], [5.77, 1.923, 2.04], [1.923, 7.693, 3.4], [1.923, 11.539, 3.4], [1.923, 3.846, 3.4], [5.77, 7.693, 3.4], [5.77, 11.539, 3.4], [5.77, 3.846, 3.4], [3.846, 3.846, 4.76], [3.846, 7.693, 4.76], [3.846, 0.0, 4.76], [0.0, 3.846, 4.76], [0.0, 7.693, 4.76], [0.0, 0.0, 4.76], [3.823, 5.769, 6.084], [3.848, 9.622, 6.123], [3.831, 1.905, 6.134], [7.651, 5.793, 6.145], [7.696, 9.605, 6.083], [7.731, 1.92, 6.156], [1.934, 5.775, 7.456], [5.801, 9.652, 7.454], [5.769, 1.907, 7.466], [1.892, 9.571, 7.462], [5.676, 5.823, 7.5], [1.957, 1.875, 7.601], [5.684, 3.828, 8.8], [1.964, 3.888, 8.857], [1.906, 7.683, 8.873], [5.866, 11.539, 8.866], [5.573, 7.79, 8.877], [1.993, 11.4, 8.906], [7.531, 7.045, 9.861], [7.63, 4.605, 9.898], [3.937, 4.826, 10.209], [4.007, 11.072, 10.251], [7.299, 11.532, 10.775], [3.146, 7.967, 10.898], [5.258, 8.956, 10.963], [5.743, 3.608, 11.062], [1.723, 10.743, 11.051], [1.898, 4.115, 11.117], [5.244, 6.665, 11.298], [1.574, 1.497, 11.379], [5.152, 1.523, 11.395], [1.261, 6.289, 11.562], [7.562, 9.545, 11.987], [7.62, 3.832, 12.249], [7.153, 7.409, 12.205], [3.797, 3.789, 12.302], [3.601, 9.84, 12.258], [3.317, 6.094, 12.291], [7.178, 1.626, 12.344], [3.437, 0.503, 12.326], [5.766, 10.969, 13.102], [1.846, 8.347, 13.123], [5.747, 5.201, 13.291], [1.913, 2.637, 13.411], [1.094, 11.279, 13.475], [4.899, 8.087, 13.503], [4.955, 2.306, 13.751], [1.042, 5.44, 13.753], [7.295, 9.077, 14.215], [3.454, 4.526, 14.399], [7.312, 3.279, 14.408], [3.46, 10.277, 14.374], [3.095, 6.71, 14.496], [3.104, 0.891, 14.561], [6.932, 6.928, 14.491], [6.972, 1.077, 14.527], [1.521, 9.605, 15.3], [1.546, 3.815, 15.47], [5.422, 9.741, 15.303], [5.395, 4.008, 15.412], [5.02, 6.203, 15.538], [5.048, 0.38, 15.541], [1.173, 7.417, 15.513], [1.178, 1.612, 15.576], [3.547, 8.396, 16.272], [3.582, 2.591, 16.314], [7.408, 10.961, 16.302], [7.401, 5.229, 16.298], [6.592, 8.082, 16.723], [6.57, 2.293, 16.743], [2.741, 5.514, 16.75], [2.727, 11.264, 16.755], [5.124, 10.268, 17.484], [5.113, 4.53, 17.527], [1.274, 9.067, 17.472], [1.269, 3.275, 17.561], [4.746, 6.72, 17.694], [4.749, 0.91, 17.702], [0.902, 6.886, 17.685], [0.888, 1.093, 17.728], [3.212, 9.581, 18.49], [3.214, 3.819, 18.507], [7.061, 9.76, 18.495], [7.054, 3.985, 18.492], [6.69, 6.178, 18.673], [6.676, 0.4, 18.711], [2.835, 7.406, 18.681], [2.843, 1.625, 18.695], [5.222, 8.386, 19.44], [5.221, 2.608, 19.459], [1.379, 10.952, 19.459], [1.374, 5.196, 19.456], [0.565, 8.089, 19.882], [0.518, 2.307, 19.926], [4.398, 5.499, 19.898], [4.381, 11.257, 19.903], [6.769, 10.274, 20.661], [6.785, 4.516, 20.642], [2.936, 9.056, 20.656], [2.903, 3.296, 20.658], [6.429, 6.726, 20.8], [6.38, 0.914, 20.871], [2.572, 6.865, 20.832], [2.544, 1.126, 20.835], [4.869, 9.558, 21.655], [4.843, 3.815, 21.641], [1.016, 9.751, 21.646], [1.0, 4.009, 21.684]]}}, {"contact_face": "(100)", "contact_strains_percent": [1.7, -2.2], "area_angstrom2": 118.4, "formula": "Co60Si204V50", "electron_barrier_eV": 0.51, "hole_barrier_eV": 0.61, "interface_energy_J_per_m2": 1.6, "rough_electron_barriers_at_the_semiconductors_upper_and_lower_faces_from_the_field_in_its_middle_eV": [0.46, 0.56], "k_mesh": [4, 2, 1], "largest_force_eV_per_angstrom": 0.116, "relaxation_settled": true, "thickest_mixed_layer_angstrom": 0.1, "contact_atoms": 170, "contact_atoms_over_3.6_angstrom_from_the_semiconductors": 114, "structure_from_the_learned_potential": {"lattice_angstrom": [[7.693, 0.0, 0.0], [0.0, 15.386, 0.0], [3.317, -6.991, 41.029]], "species": ["Co", "Co", "Co", "Co", "Co", "V", "V", "V", "V", "V", "V", "V", "V", "V", "V", "Co", "Co", "Co", "Co", "Co", "Si", "Si", "Si", "Si", "Si", "Si", "Si", "Si", "Si", "Si", "Co", "Co", "Co", "Co", "Co", "Si", "Si", "Si", "Si", "Si", "Si", "Si", "Si", "Si", "Si", "Si", "Si", "Si", "Si", "Si", "Si", "Si", "Si", "Si", "Si", "Si", "Si", "Si", "Si", "Si", "Si", "Si", "Si", "Si", "Si", "Si", "Si", "Si", "Si", "Si", "Si", "Si", "Si", "Si", "Si", "Si", "Si", "Si", "Si", "Si", "Si", "Si", "Si", "Si", "Si", "Si", "Si", "Si", "Si", "Si", "Si", "Si", "Si", "Si", "Si", "Si", "Si", "Si", "Si", "Si", "Si", "Si", "Si", "Si", "Si", "Si", "Si", "Si", "Si", "Si", "Si", "Si", "Si", "Si", "Si", "Si", "Si", "Si", "Si", "Si", "Si", "Si", "Si", "Si", "Si", "Si", "Si", "Si", "Si", "Si", "Si", "Si", "Si", "Si", "Si", "Si", "Si", "Si", "Si", "Si", "Si", "Si", "Si", "Si", "Si", "Si", "Si", "Si", "Si", "Si", "Si", "Si", "Si", "Si", "Si", "Si", "Si", "Si", "Si", "Si", "Si", "Si", "Si", "Si", "Si", "Si", "Si", "Si", "Si", "Si", "Si", "Si", "Si", "Si", "Si", "Si", "Si", "Co", "Si", "Co", "Si", "Co", "Co", "Co", "Si", "Si", "Si", "Si", "Si", "Si", "Si", "Si", "Si", "Si", "Co", "Co", "Co", "Co", "Co", "V", "V", "V", "V", "V", "V", "V", "V", "V", "V", "Co", "Co", "Co", "Co", "Co", "Si", "Si", "Si", "Si", "Si", "Si", "Si", "Si", "Si", "Si", "Co", "Co", "Co", "Co", "Co", "V", "V", "V", "V", "V", "V", "V", "V", "V", "V", "Co", "Co", "Co", "Co", "Co", "Si", "Si", "Si", "Si", "Si", "Si", "Si", "Si", "Si", "Si", "Co", "Co", "Co", "Co", "Co", "V", "V", "V", "V", "V", "V", "V", "V", "V", "V", "Co", "Co", "Co", "Co", "Co", "Si", "Si", "Si", "Si", "Si", "Si", "Si", "Si", "Si", "Si", "Co", "Co", "Co", "Co", "Co", "V", "V", "V", "V", "V", "V", "V", "V", "V", "V", "Co", "Co", "Co", "Co", "Co", "Si", "Si", "Si", "Si", "Si", "Si", "Si", "Si", "Si", "Si"], "cartesian_positions_angstrom": [[6.871, 14.116, -16.81], [3.728, 4.914, -16.848], [0.619, 11.099, -16.801], [2.157, 8.028, -16.831], [5.308, 1.817, -16.715], [4.516, 9.352, -16.349], [6.211, 6.001, -16.307], [3.159, 12.303, -16.2], [7.668, 3.096, -16.171], [1.654, 15.352, -16.108], [7.502, 8.736, -16.03], [5.906, 11.732, -15.904], [1.269, 5.677, -15.915], [2.9, 2.505, -15.822], [4.446, 14.852, -15.817], [3.609, 6.824, -15.132], [5.252, 3.862, -15.087], [6.807, 0.568, -14.992], [0.799, 12.918, -14.948], [2.149, 9.956, -14.945], [5.574, 7.786, -14.938], [6.486, 13.747, -14.636], [3.173, 4.7, -14.63], [0.078, 10.731, -14.594], [1.583, 7.773, -14.563], [4.958, 1.754, -14.436], [4.103, 10.918, -14.435], [0.997, 1.703, -14.408], [7.231, 4.848, -14.376], [2.741, 13.854, -14.312], [5.878, 9.687, -14.0], [1.314, 3.778, -13.912], [7.277, 7.046, -13.846], [4.669, 12.956, -13.74], [2.991, 0.626, -13.661], [3.638, 8.645, -13.711], [5.157, 5.811, -13.662], [0.734, 14.89, -13.562], [1.829, 11.64, -13.217], [5.372, 15.156, -13.014], [2.755, 2.661, -12.847], [5.658, 3.577, -12.79], [5.949, 11.459, -12.726], [6.06, 8.244, -12.302], [0.176, 3.747, -11.892], [0.541, 7.514, -11.733], [3.726, 11.876, -11.714], [7.344, 15.249, -11.54], [3.552, 0.215, -11.505], [0.162, 11.523, -11.461], [3.881, 7.882, -11.488], [3.965, 3.774, -11.255], [0.056, 1.886, -10.356], [0.094, 5.65, -10.361], [0.098, 9.477, -10.334], [3.852, 9.859, -10.265], [3.793, 5.86, -10.218], [3.675, 13.629, -10.193], [7.621, 13.423, -10.121], [3.928, 1.899, -9.953], [5.827, 5.777, -8.966], [5.82, 9.646, -8.943], [1.948, 9.649, -8.863], [5.657, 13.459, -8.848], [1.897, 5.746, -8.839], [1.889, 1.898, -8.812], [5.923, 1.906, -8.795], [1.837, 13.499, -8.761], [5.789, 7.705, -7.566], [5.807, 3.88, -7.514], [5.748, 11.526, -7.504], [1.94, 7.702, -7.508], [1.924, 3.839, -7.47], [1.886, 11.539, -7.462], [5.797, 15.366, -7.46], [1.899, 0.016, -7.42], [3.832, 11.528, -6.126], [3.856, 0.008, -6.114], [3.87, 3.844, -6.137], [3.872, 7.686, -6.151], [-0.032, 11.544, -6.117], [-0.007, -0.009, -6.081], [0.006, 3.859, -6.114], [0.002, 7.703, -6.149], [3.846, 13.462, -4.76], [3.846, 1.923, -4.76], [3.846, 5.77, -4.76], [3.846, 9.616, -4.76], [0.0, 13.462, -4.76], [0.0, 1.923, -4.76], [0.0, 5.77, -4.76], [0.0, 9.616, -4.76], [5.77, 9.616, -3.4], [5.77, 13.462, -3.4], [5.77, 1.923, -3.4], [5.77, 5.77, -3.4], [1.923, 9.616, -3.4], [1.923, 13.462, -3.4], [1.923, 1.923, -3.4], [1.923, 5.77, -3.4], [5.77, 11.539, -2.04], [5.77, 15.386, -2.04], [5.77, 3.846, -2.04], [5.77, 7.693, -2.04], [1.923, 11.539, -2.04], [1.923, 15.386, -2.04], [1.923, 3.846, -2.04], [1.923, 7.693, -2.04], [0.0, 7.693, -0.68], [0.0, 11.539, -0.68], [0.0, 0.0, -0.68], [0.0, 3.846, -0.68], [3.846, 7.693, -0.68], [3.846, 11.539, -0.68], [3.846, 0.0, -0.68], [3.846, 3.846, -0.68], [0.0, 9.616, 0.68], [0.0, 13.462, 0.68], [0.0, 1.923, 0.68], [0.0, 5.77, 0.68], [3.846, 9.616, 0.68], [3.846, 13.462, 0.68], [3.846, 1.923, 0.68], [3.846, 5.77, 0.68], [1.923, 5.77, 2.04], [1.923, 9.616, 2.04], [1.923, 13.462, 2.04], [1.923, 1.923, 2.04], [5.77, 5.77, 2.04], [5.77, 9.616, 2.04], [5.77, 13.462, 2.04], [5.77, 1.923, 2.04], [1.923, 7.693, 3.4], [1.923, 11.539, 3.4], [1.923, 15.386, 3.4], [1.923, 3.846, 3.4], [5.77, 7.693, 3.4], [5.77, 11.539, 3.4], [5.77, 15.386, 3.4], [5.77, 3.846, 3.4], [3.846, 3.846, 4.76], [3.846, 7.693, 4.76], [3.846, 11.539, 4.76], [3.846, 0.0, 4.76], [0.0, 3.846, 4.76], [0.0, 7.693, 4.76], [0.0, 11.539, 4.76], [0.0, 0.0, 4.76], [3.89, 5.748, 6.166], [3.918, 9.619, 6.106], [3.818, 13.466, 6.159], [3.763, 1.918, 6.191], [7.77, 5.772, 6.124], [7.717, 9.6, 6.06], [7.654, 13.451, 6.126], [-0.112, 1.956, 6.088], [1.946, 9.667, 7.364], [5.864, 9.452, 7.464], [5.744, 13.244, 7.517], [5.874, 5.583, 7.478], [1.868, 13.625, 7.545], [5.706, 1.91, 7.56], [1.968, 5.832, 7.567], [1.748, 2.102, 7.491], [6.141, 15.238, 8.653], [1.622, 11.581, 8.639], [6.062, 7.493, 8.758], [0.726, 0.482, 8.877], [2.191, 7.845, 8.788], [5.707, 11.217, 8.977], [1.785, 3.958, 9.016], [6.134, 3.76, 9.028], [2.491, 14.633, 9.715], [3.424, 11.658, 10.019], [4.019, 4.164, 10.052], [4.151, 8.043, 10.195], [7.602, 11.564, 10.367], [1.616, 1.063, 10.865], [0.878, 8.201, 10.694], [0.181, 3.811, 10.701], [5.57, 14.615, 10.828], [6.371, 7.279, 10.937], [4.705, 10.189, 10.968], [3.474, 13.497, 11.207], [0.496, 5.922, 11.362], [2.172, 3.149, 11.438], [3.585, 0.334, 11.602], [6.647, 9.37, 11.523], [5.268, 12.294, 11.598], [5.926, 3.055, 11.617], [4.401, 6.097, 11.611], [7.57, 0.119, 11.783], [1.539, 12.525, 11.784], [2.834, 9.387, 11.766], [7.16, 13.311, 12.108], [0.875, 10.295, 12.104], [2.443, 7.18, 12.139], [4.039, 4.038, 12.291], [5.583, 0.998, 12.336], [0.276, 2.256, 12.977], [6.393, 5.249, 12.951], [4.848, 8.351, 12.974], [1.839, 14.611, 13.06], [3.399, 11.462, 13.02], [1.569, 4.756, 13.257], [0.011, 7.805, 13.253], [3.068, 1.812, 13.373], [4.643, 14.06, 13.389], [6.149, 10.911, 13.36], [3.994, 6.01, 13.885], [5.545, 2.94, 13.96], [0.934, 12.152, 13.942], [7.085, 15.237, 13.996], [2.434, 9.084, 13.938], [5.132, 0.832, 14.527], [6.7, 13.109, 14.441], [3.608, 3.92, 14.529], [2.058, 6.951, 14.401], [0.506, 10.023, 14.424], [7.433, 3.893, 14.736], [1.266, 0.831, 14.788], [5.888, 6.944, 14.712], [4.334, 10.012, 14.768], [2.817, 13.109, 14.78], [3.225, 15.246, 15.282], [4.781, 12.158, 15.263], [1.682, 2.952, 15.269], [0.15, 6.015, 15.22], [6.297, 9.07, 15.23], [6.96, 1.746, 15.962], [0.812, 14.024, 15.956], [5.434, 4.821, 15.946], [3.866, 7.85, 15.912], [2.327, 10.94, 15.929], [4.073, 2.216, 16.274], [5.632, 14.492, 16.253], [2.53, 5.324, 16.237], [1.017, 8.355, 16.212], [7.18, 11.434, 16.234], [0.123, 4.096, 16.956], [1.676, 1.013, 16.988], [6.282, 7.157, 16.936], [4.761, 10.218, 16.966], [3.222, 13.3, 16.983], [3.619, 0.044, 17.484], [5.167, 12.339, 17.475], [2.065, 3.151, 17.476], [0.526, 6.22, 17.451], [6.707, 9.275, 17.448], [5.908, 3.142, 17.712], [7.452, 0.045, 17.71], [4.372, 6.217, 17.703], [2.846, 9.268, 17.696], [1.311, 12.34, 17.715], [5.519, 1.008, 18.222], [7.068, 13.3, 18.225], [3.972, 4.1, 18.215], [2.434, 7.161, 18.22], [0.913, 10.218, 18.224], [0.217, 2.217, 18.912], [1.768, 14.504, 18.921], [6.38, 5.31, 18.913], [4.866, 8.366, 18.92], [3.328, 11.412, 18.926], [3.116, 1.737, 19.23], [4.668, 14.02, 19.238], [1.564, 4.835, 19.228], [0.042, 7.885, 19.231], [6.216, 10.936, 19.236], [5.513, 2.94, 19.92], [7.062, 15.232, 19.923], [3.996, 6.029, 19.926], [2.478, 9.086, 19.93], [0.922, 12.145, 19.931], [5.13, 0.807, 20.434], [6.68, 13.104, 20.442], [3.58, 3.911, 20.425], [2.063, 6.98, 20.45], [0.541, 10.027, 20.454], [7.409, 3.907, 20.666], [1.262, 0.813, 20.666], [5.899, 6.973, 20.7], [4.384, 10.024, 20.709], [2.823, 13.086, 20.681], [3.209, 15.228, 21.148], [4.776, 12.144, 21.205], [1.662, 2.949, 21.142], [0.152, 6.03, 21.183], [6.324, 9.082, 21.218], [6.935, 1.748, 21.902], [0.81, 14.031, 21.899], [5.403, 4.826, 21.9], [3.896, 7.878, 21.942], [2.379, 10.909, 21.941], [4.065, 2.226, 22.169], [5.623, 14.501, 22.201], [2.585, 5.319, 22.223], [1.062, 8.382, 22.251], [7.152, 11.415, 22.206], [0.092, 4.106, 22.865], [1.643, 1.004, 22.854], [6.321, 7.161, 22.925], [4.768, 10.212, 22.94], [3.204, 13.278, 22.878], [3.606, 0.047, 23.328], [5.155, 12.341, 23.432], [2.057, 3.151, 23.326], [0.582, 6.224, 23.398], [6.74, 9.277, 23.438], [5.817, 3.162, 23.674], [7.433, 0.058, 23.664], [4.431, 6.209, 23.734], [2.878, 9.26, 23.775], [1.258, 12.296, 23.646]]}, "structure_relaxed_in_r2scan": {"lattice_angstrom": [[7.693, 0.0, 0.0], [0.0, 15.386, 0.0], [3.321, -6.971, 41.032]], "species": ["Co", "Co", "Co", "Co", "Co", "V", "V", "V", "V", "V", "V", "V", "V", "V", "V", "Co", "Co", "Co", "Co", "Co", "Si", "Si", "Si", "Si", "Si", "Si", "Si", "Si", "Si", "Si", "Co", "Co", "Co", "Co", "Co", "Si", "Si", "Si", "Si", "Si", "Si", "Si", "Si", "Si", "Si", "Si", "Si", "Si", "Si", "Si", "Si", "Si", "Si", "Si", "Si", "Si", "Si", "Si", "Si", "Si", "Si", "Si", "Si", "Si", "Si", "Si", "Si", "Si", "Si", "Si", "Si", "Si", "Si", "Si", "Si", "Si", "Si", "Si", "Si", "Si", "Si", "Si", "Si", "Si", "Si", "Si", "Si", "Si", "Si", "Si", "Si", "Si", "Si", "Si", "Si", "Si", "Si", "Si", "Si", "Si", "Si", "Si", "Si", "Si", "Si", "Si", "Si", "Si", "Si", "Si", "Si", "Si", "Si", "Si", "Si", "Si", "Si", "Si", "Si", "Si", "Si", "Si", "Si", "Si", "Si", "Si", "Si", "Si", "Si", "Si", "Si", "Si", "Si", "Si", "Si", "Si", "Si", "Si", "Si", "Si", "Si", "Si", "Si", "Si", "Si", "Si", "Si", "Si", "Si", "Si", "Si", "Si", "Si", "Si", "Si", "Si", "Si", "Si", "Si", "Si", "Si", "Si", "Si", "Si", "Si", "Si", "Si", "Si", "Si", "Si", "Si", "Si", "Si", "Si", "Si", "Si", "Si", "Co", "Si", "Co", "Si", "Co", "Co", "Co", "Si", "Si", "Si", "Si", "Si", "Si", "Si", "Si", "Si", "Si", "Co", "Co", "Co", "Co", "Co", "V", "V", "V", "V", "V", "V", "V", "V", "V", "V", "Co", "Co", "Co", "Co", "Co", "Si", "Si", "Si", "Si", "Si", "Si", "Si", "Si", "Si", "Si", "Co", "Co", "Co", "Co", "Co", "V", "V", "V", "V", "V", "V", "V", "V", "V", "V", "Co", "Co", "Co", "Co", "Co", "Si", "Si", "Si", "Si", "Si", "Si", "Si", "Si", "Si", "Si", "Co", "Co", "Co", "Co", "Co", "V", "V", "V", "V", "V", "V", "V", "V", "V", "V", "Co", "Co", "Co", "Co", "Co", "Si", "Si", "Si", "Si", "Si", "Si", "Si", "Si", "Si", "Si", "Co", "Co", "Co", "Co", "Co", "V", "V", "V", "V", "V", "V", "V", "V", "V", "V", "Co", "Co", "Co", "Co", "Co", "Si", "Si", "Si", "Si", "Si", "Si", "Si", "Si", "Si", "Si"], "cartesian_positions_angstrom": [[6.844, 14.096, -16.792], [3.72, 4.886, -16.838], [0.626, 11.083, -16.782], [2.17, 8.008, -16.812], [5.312, 1.797, -16.73], [4.518, 9.294, -16.309], [6.187, 5.985, -16.299], [3.118, 12.273, -16.183], [7.644, 3.053, -16.211], [1.613, 15.335, -16.109], [7.54, 8.694, -16.003], [5.911, 11.724, -15.887], [1.284, 5.643, -15.923], [2.895, 2.505, -15.824], [4.442, 14.844, -15.812], [3.654, 6.808, -15.124], [5.215, 3.826, -15.094], [6.79, 0.55, -14.974], [0.764, 12.901, -14.937], [2.132, 9.901, -14.954], [5.653, 7.769, -14.869], [6.465, 13.747, -14.617], [3.176, 4.696, -14.619], [0.061, 10.677, -14.595], [1.62, 7.71, -14.541], [4.914, 1.728, -14.457], [4.064, 10.905, -14.448], [0.975, 1.718, -14.441], [7.199, 4.742, -14.46], [2.706, 13.854, -14.338], [5.824, 9.718, -14.001], [1.308, 3.79, -13.928], [7.355, 6.87, -13.864], [4.625, 12.96, -13.771], [2.954, 0.625, -13.664], [3.664, 8.631, -13.713], [5.194, 5.758, -13.673], [0.728, 14.909, -13.572], [1.807, 11.619, -13.245], [5.324, 15.142, -13.02], [2.712, 2.667, -12.82], [5.626, 3.535, -12.77], [5.907, 11.477, -12.727], [6.127, 8.193, -12.363], [0.162, 3.763, -11.899], [0.624, 7.522, -11.749], [3.69, 11.861, -11.706], [7.336, 15.248, -11.549], [3.543, 0.241, -11.498], [0.136, 11.536, -11.464], [3.942, 7.861, -11.505], [3.94, 3.793, -11.231], [0.052, 1.896, -10.37], [0.077, 5.671, -10.369], [0.114, 9.479, -10.343], [3.881, 9.842, -10.268], [3.777, 5.869, -10.197], [3.662, 13.643, -10.205], [7.631, 13.43, -10.109], [3.928, 1.909, -9.935], [5.818, 5.779, -8.965], [5.841, 9.65, -8.943], [1.961, 9.649, -8.88], [5.652, 13.466, -8.854], [1.876, 5.748, -8.838], [1.881, 1.897, -8.814], [5.932, 1.906, -8.794], [1.845, 13.509, -8.751], [5.784, 7.706, -7.566], [5.801, 3.882, -7.518], [5.758, 11.53, -7.508], [1.938, 7.705, -7.512], [1.915, 3.839, -7.471], [1.898, 11.538, -7.472], [5.804, 15.368, -7.463], [1.901, 0.024, -7.413], [3.84, 11.527, -6.128], [3.862, 0.01, -6.114], [3.865, 3.84, -6.14], [3.869, 7.687, -6.151], [-0.022, 11.547, -6.12], [-0.006, -0.011, -6.076], [0.0, 3.86, -6.114], [0.001, 7.708, -6.152], [3.846, 13.462, -4.76], [3.846, 1.923, -4.76], [3.846, 5.77, -4.76], [3.846, 9.616, -4.76], [0.0, 13.462, -4.76], [0.0, 1.923, -4.76], [0.0, 5.77, -4.76], [0.0, 9.616, -4.76], [5.77, 9.616, -3.4], [5.77, 13.462, -3.4], [5.77, 1.923, -3.4], [5.77, 5.77, -3.4], [1.923, 9.616, -3.4], [1.923, 13.462, -3.4], [1.923, 1.923, -3.4], [1.923, 5.77, -3.4], [5.77, 11.539, -2.04], [5.77, 15.386, -2.04], [5.77, 3.846, -2.04], [5.77, 7.693, -2.04], [1.923, 11.539, -2.04], [1.923, 15.386, -2.04], [1.923, 3.846, -2.04], [1.923, 7.693, -2.04], [0.0, 7.693, -0.68], [0.0, 11.539, -0.68], [0.0, 0.0, -0.68], [0.0, 3.846, -0.68], [3.846, 7.693, -0.68], [3.846, 11.539, -0.68], [3.846, 0.0, -0.68], [3.846, 3.846, -0.68], [0.0, 9.616, 0.68], [0.0, 13.462, 0.68], [0.0, 1.923, 0.68], [0.0, 5.77, 0.68], [3.846, 9.616, 0.68], [3.846, 13.462, 0.68], [3.846, 1.923, 0.68], [3.846, 5.77, 0.68], [1.923, 5.77, 2.04], [1.923, 9.616, 2.04], [1.923, 13.462, 2.04], [1.923, 1.923, 2.04], [5.77, 5.77, 2.04], [5.77, 9.616, 2.04], [5.77, 13.462, 2.04], [5.77, 1.923, 2.04], [1.923, 7.693, 3.4], [1.923, 11.539, 3.4], [1.923, 15.386, 3.4], [1.923, 3.846, 3.4], [5.77, 7.693, 3.4], [5.77, 11.539, 3.4], [5.77, 15.386, 3.4], [5.77, 3.846, 3.4], [3.846, 3.846, 4.76], [3.846, 7.693, 4.76], [3.846, 11.539, 4.76], [3.846, 0.0, 4.76], [0.0, 3.846, 4.76], [0.0, 7.693, 4.76], [0.0, 11.539, 4.76], [0.0, 0.0, 4.76], [3.895, 5.748, 6.159], [3.927, 9.616, 6.1], [3.848, 13.467, 6.166], [3.764, 1.922, 6.18], [7.774, 5.781, 6.118], [7.724, 9.595, 6.058], [7.692, 13.455, 6.132], [-0.122, 1.958, 6.084], [1.959, 9.643, 7.357], [5.872, 9.459, 7.468], [5.79, 13.287, 7.524], [5.879, 5.58, 7.473], [1.898, 13.554, 7.536], [5.69, 1.935, 7.561], [1.981, 5.845, 7.558], [1.754, 2.164, 7.46], [6.193, 15.29, 8.669], [1.639, 11.536, 8.653], [6.047, 7.487, 8.756], [0.672, 0.812, 9.045], [2.204, 7.84, 8.806], [5.734, 11.254, 8.951], [1.783, 3.994, 9.0], [6.155, 3.774, 9.032], [2.297, 14.641, 9.743], [3.482, 11.667, 9.979], [4.02, 4.188, 10.047], [4.174, 8.051, 10.25], [7.586, 11.553, 10.401], [1.588, 1.052, 11.002], [0.858, 8.177, 10.695], [0.195, 3.764, 10.693], [5.555, 14.626, 10.835], [6.371, 7.264, 10.924], [4.72, 10.209, 11.001], [3.447, 13.524, 11.145], [0.486, 5.889, 11.365], [2.195, 3.126, 11.416], [3.584, 0.334, 11.6], [6.648, 9.344, 11.564], [5.224, 12.325, 11.648], [5.917, 3.038, 11.634], [4.432, 6.077, 11.607], [7.523, 0.118, 11.839], [1.53, 12.538, 11.791], [2.834, 9.395, 11.765], [7.139, 13.317, 12.109], [0.881, 10.301, 12.103], [2.452, 7.187, 12.099], [4.031, 4.021, 12.294], [5.564, 0.994, 12.361], [0.264, 2.263, 12.99], [6.376, 5.218, 12.944], [4.836, 8.317, 12.964], [1.819, 14.604, 13.058], [3.35, 11.463, 13.022], [1.587, 4.726, 13.242], [0.048, 7.79, 13.246], [3.072, 1.801, 13.384], [4.616, 14.092, 13.39], [6.159, 10.928, 13.351], [3.984, 5.992, 13.879], [5.544, 2.94, 13.976], [0.904, 12.15, 13.938], [7.072, 15.218, 14.022], [2.437, 9.073, 13.929], [5.129, 0.837, 14.556], [6.673, 13.106, 14.463], [3.608, 3.907, 14.539], [2.067, 6.935, 14.398], [0.515, 10.018, 14.429], [7.441, 3.896, 14.74], [1.262, 0.819, 14.794], [5.886, 6.932, 14.695], [4.338, 10.007, 14.744], [2.8, 13.105, 14.778], [3.216, 15.236, 15.292], [4.759, 12.149, 15.263], [1.677, 2.94, 15.278], [0.146, 6.016, 15.216], [6.3, 9.058, 15.212], [6.966, 1.752, 15.972], [0.808, 14.021, 15.958], [5.44, 4.818, 15.948], [3.874, 7.848, 15.911], [2.338, 10.936, 15.926], [4.056, 2.21, 16.287], [5.607, 14.49, 16.271], [2.526, 5.311, 16.242], [1.015, 8.345, 16.215], [7.161, 11.424, 16.234], [0.116, 4.098, 16.955], [1.665, 1.012, 16.988], [6.279, 7.15, 16.922], [4.757, 10.21, 16.946], [3.212, 13.297, 16.976], [3.602, 0.039, 17.499], [5.154, 12.331, 17.479], [2.05, 3.144, 17.49], [0.52, 6.213, 17.458], [6.701, 9.264, 17.443], [5.897, 3.136, 17.718], [7.44, 0.041, 17.715], [4.371, 6.207, 17.706], [2.845, 9.262, 17.695], [1.298, 12.332, 17.711], [5.512, 1.008, 18.238], [7.061, 13.297, 18.232], [3.966, 4.096, 18.229], [2.435, 7.156, 18.219], [0.911, 10.212, 18.22], [0.204, 2.21, 18.923], [1.751, 14.497, 18.924], [6.376, 5.299, 18.917], [4.864, 8.358, 18.914], [3.315, 11.409, 18.919], [3.123, 1.74, 19.243], [4.675, 14.021, 19.241], [1.568, 4.826, 19.24], [0.042, 7.88, 19.233], [6.22, 10.93, 19.234], [5.508, 2.938, 19.935], [7.058, 15.226, 19.933], [3.988, 6.022, 19.936], [2.47, 9.074, 19.932], [0.916, 12.134, 19.932], [5.131, 0.807, 20.449], [6.68, 13.098, 20.45], [3.578, 3.906, 20.445], [2.056, 6.971, 20.454], [0.538, 10.022, 20.456], [7.413, 3.904, 20.676], [1.269, 0.813, 20.671], [5.9, 6.969, 20.698], [4.386, 10.017, 20.698], [2.825, 13.086, 20.67], [3.208, 15.222, 21.165], [4.771, 12.135, 21.206], [1.66, 2.945, 21.176], [0.146, 6.026, 21.206], [6.323, 9.074, 21.231], [6.951, 1.746, 21.907], [0.818, 14.032, 21.893], [5.41, 4.825, 21.909], [3.894, 7.872, 21.931], [2.38, 10.911, 21.928], [4.053, 2.213, 22.188], [5.608, 14.495, 22.203], [2.563, 5.309, 22.234], [1.04, 8.368, 22.249], [7.135, 11.402, 22.206], [0.096, 4.1, 22.884], [1.648, 1.004, 22.874], [6.304, 7.162, 22.939], [4.763, 10.202, 22.936], [3.199, 13.279, 22.868], [3.604, 0.037, 23.345], [5.149, 12.334, 23.424], [2.059, 3.145, 23.363], [0.562, 6.217, 23.421], [6.729, 9.277, 23.457], [5.827, 3.154, 23.679], [7.429, 0.043, 23.658], [4.403, 6.211, 23.727], [2.86, 9.246, 23.758], [1.251, 12.297, 23.636]]}}], "notes_on_the_results": {"notes": ["the search could add or remove atoms at the chemical potentials given, as if from a reservoir, and the interface energy includes what that gained; had the two crystals been their only source, with pure elements left over, the same cells would give 2.22 J/m², or less if those elements reacted in turn"]}, "run_times": ["structure search with the learned potential PET-MAD, 3 runs (215 to 314 atoms): 1,174 to 2,460 s each on 16 vCPUs (AMD EPYC).", "r²SCAN relaxation in our DFT code (215 atoms): 276 s on 16 vCPUs (AMD EPYC).", "r²SCAN single point in our DFT code (215 atoms): 1,144 s on 16 vCPUs (AMD EPYC).", "r²SCAN relaxation in our DFT code (314 atoms): 482 s on 60 vCPUs (Intel Xeon).", "r²SCAN single point in our DFT code (314 atoms): 234 s on 60 vCPUs (AMD EPYC)."]}